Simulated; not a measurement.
{"formula": "BiPaS4", "space_group": "P2/m", "property": "orbital make-up of the electronic states", "method": {"name": "r²SCAN+rVV10, with Löwdin's projections of the states", "program": "our DFT code", "known_error": "In our tests on 61 crystals, our DFT code and VASP agreed within 0.05 eV on a centre and 1 point on a share nine times in ten, but another choice of orbitals often changes a share by 10 to 60% of itself, and typically moves a centre by 0.1 eV, or by 0.3 for an early metal's d and 0.7 for a metal's p."}, "notes": ["Our DFT code projects the states on free atoms' orbitals, made orthogonal by Löwdin's method, and our own script averages over energy, so counts and shares are approximate.", "A shell's centre is the mean energy of the middle 80% of its filled states, over all its element's atoms, and its marks are the means around their 10% and 90% points. Its count includes its share of the bonds, so a formally empty shell has one too.", "Energies are from the valence-band top, and states are counted down to −12 eV, or −17 for Bi 6s, Bi 6p, Pa 6d and S 3p. A shell may have gaps between its marks, so its centre is a mean and needn't be a level. Weight in a distant band can pull a mark far out, and the centre too.", "In reality the 5f states of Pa are much changed by spin–orbit coupling and by correlation, which are left out, so their figures are only a rough guide.", "The shares of the highest filled and the lowest empty state are means over any states that are degenerate with them. Those within 0.3 eV can differ, since a flatter band nearby can outweigh that state.", "The rest of the states lies in shells that aren't named, such as most elements' outer s, or in no orbital, as between the atoms. Most metals' empty p shells aren't projected on, so their neighbours' counts and shares take in part of that weight.", "The d shell of Pa is wide enough to take in part of the neighbours' states, so its weight in the filled states can be too high.", "These states are calculated without spin–orbit coupling, which would split Bi 6p.", "The remaining notes are on the crystal's structure and ground state.", "Few compounds of Pa have been made, so a missing competing phase is likelier than usual.", "Without spin–orbit coupling, the gap in r²SCAN+rVV10 of a compound of Pb, Bi or Po can be far wider than the real one, as it is in PbTe and Bi₂Te₃.", "With spin–orbit coupling a gap in r²SCAN+rVV10 is usually too narrow, so it needn't be nearer the real one than the gap without."], "structure": {"cell": {"a": 5.822, "b": 4.054, "c": 6.949, "beta": 90.07}, "sites": [["Bi", "1a", 0, 0, 0], ["Pa", "1f", 0, 0.5, 0.5], ["S", "2m", 0.2422, 0, 0.3504], ["S", "2n", 0.2482, 0.5, 0.8127]], "relaxed_in": "r²SCAN+rVV10", "starting_structure": "a calculated one from the Open Quantum Materials Database"}, "values": {"filled_shells": {"Bi 6s": {"electrons_per_atom": 2.0, "centre_eV": -9.33, "lower_mark_eV": -12.8, "upper_mark_eV": -1.6}, "Bi 6p": {"electrons_per_atom": 2.1, "centre_eV": null, "lower_mark_eV": null, "upper_mark_eV": -1.8}, "Pa 6d": {"electrons_per_atom": 2.7, "centre_eV": null, "lower_mark_eV": null, "upper_mark_eV": -1.0}, "Pa 5f": {"electrons_per_atom": 1.7, "centre_eV": -1.09, "lower_mark_eV": -3.6, "upper_mark_eV": -0.4}, "S 3p": {"electrons_per_atom": 4.4, "centre_eV": -1.74, "lower_mark_eV": -3.4, "upper_mark_eV": -0.5}}, "shares_within_0.3_eV_of_the_valence_band_top_percent": {"S 3p": 67, "Pa 5f": 12, "Bi 6s": 12, "Pa 6d": 6, "the rest": 2}, "shares_within_0.3_eV_of_the_conduction_band_bottom_percent": {"Pa 5f": 93, "S 3p": 2, "Bi 6p": 2, "Pa 6d": 2, "the rest": 1}, "shares_of_the_highest_filled_state_percent": {"S 3p": 61, "Pa 5f": 25, "Bi 6s": 13, "the rest": 1}, "shares_of_the_lowest_empty_state_percent": {"Pa 5f": 88, "Bi 6p": 10, "S 3p": 1, "the rest": 2}}, "ground_state": {"method": "r²SCAN+rVV10", "program": "our DFT code", "energy_above_hull_meV_per_atom": 38, "magnetic_order": "none"}, "notes_on_the_results": {"notes": ["Part of Bi 6p lies far down, among the s bands, which pull its lower mark down to −11.3 eV, and can pull its centre too, which comes out at −3.90 eV, so neither is given as a value.", "Part of Pa 6d lies far down, among the s bands, which pull its lower mark down to −11.9 eV, and can pull its centre too, which comes out at −4.16 eV, so neither is given as a value."]}, "run_times": {"this_property": ["Our DFT code, r²SCAN+rVV10 single point with density of states (6 atoms, 120 k-points, 1,120-point k-mesh for the density of states): 14 s on 16 vCPUs (Intel Xeon)."]}}